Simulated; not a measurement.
{"formula": "TbPd2Ge2", "space_group": "I4/mmm", "property": "relaxed structure and formation energy", "method": {"name": "r²SCAN", "program": "our DFT code", "known_error": "On compounds of trivalent lanthanides with 4f in the core in our tests, it missed measured volumes by 1.5% and five formation enthalpies by 0.1 eV per atom on average. Its competing phases and elements may have used one too. Put on one zero, their energies agreed within 0.13 meV per atom in nine of ten, but about one magnetic run in fifty ended in another state."}, "notes": ["A learned potential took the relaxation's first steps, and DFT finished it. No distortion of lower symmetry was looked for, except any that an order of spins or orbitals brings, so the crystal may be unstable against one.", "The hull is built from a list of measured and predicted phases of these elements, in the same method. Most of those were relaxed by a learned potential and then loosely by DFT, which in a few left the potential's cell as it was.", "The states at the Fermi level are averaged over about 0.1 eV.", "Tb is calculated as trivalent, with its 4f electrons held in the core, so their moment and levels are left out. Its PAW file is pslibrary's, regenerated with an added f projector that was set by agreement with VASP.", "Holding 4f in the core leaves false steps in formation energy from one lanthanide to the next. The energy above the hull mostly cancels these steps. A frozen 4f shell overstates the lanthanides' contraction. In our r²SCAN tests against measured cells, insulators' volumes were typically 2% too large with Pr or Nd and 1 to 2% too small with Dy to Tm, against 0.5% too large with Y, La or Lu."], "caution": "Some of these results are doubtful; see the notes after them.", "values": {"formation_energy_eV_per_atom": -0.849, "energy_above_hull_meV_per_atom": 0, "band_gap_eV": 0.0, "states_at_fermi_level_per_eV_per_atom": 0.46, "unenhanced_sommerfeld_coefficient_mJ_per_K2_per_mol_of_atoms": 1.08, "density_g_per_cm3": 9.44, "volume_Å3_per_atom": 18.19, "magnetic_order_without_4f_moments": "none", "dimensions_of_bonding": 3, "is_polar": false, "nearest_neighbours_Å": {"Ge–Ge": 2.42, "Pd–Ge": 2.5, "Tb–Ge": 3.23}, "neighbours": {"Tb": "8 Ge at 3.23 Å and 8 Pd at 3.30 Å [2 more Ge at 3.86 Å]", "Pd": "4 Ge at 2.50 Å, 4 Pd at 2.99 Å and 4 Tb at 3.30 Å", "Ge": "1 Ge at 2.42 Å, 4 Pd at 2.50 Å and 4 Tb at 3.23 Å [1 more Tb at 3.86 Å]"}, "lowest_mixture_of_other_formulas": [{"formula": "Tb3Pd4Ge4", "space_group": "Immm", "share_of_atoms": 0.733, "formation_energy_eV_per_atom": -0.967, "structure_is_by_analogy": true}, {"formula": "PdGe", "space_group": "Pnma", "share_of_atoms": 0.267, "formation_energy_eV_per_atom": -0.418, "structure_is_from": "the Materials Project"}], "energy_above_that_mixture_meV_per_atom": -29}, "structure": {"cell": {"a": 4.235, "c": 10.141}, "sites": [["Tb", "2a", 0, 0, 0], ["Pd", "4d", 0, 0.5, 0.25], ["Ge", "4e", 0, 0, 0.3807]], "relaxed_in": "r²SCAN", "before_relaxation": {"source": "a calculated one from the Materials Project", "space_group": "I4/mmm", "cell": {"a": 4.252, "c": 10.092}, "sites": [["Tb", "2a", 0, 0, 0], ["Pd", "4d", 0, 0.5, 0.25], ["Ge", "4e", 0, 0, 0.3801]]}}, "notes_on_the_results": {"notes": ["The formation energy is relative to hcp Tb (taken without spin, though weak 5d moments would lower it by about 20 meV per atom), fcc Pd (ferromagnetic in r²SCAN, unlike the real metal; the moments lower it by about 10 meV per atom) and diamond Ge.", "Learned potentials relaxed some other structures of this formula and put them higher, and DFT didn't calculate them, so one may still be lower. The nearest is in space group P4/nmm, and is estimated to lie about 40 meV per atom higher.", "The relaxed crystal is itself among the listed phases, one from the Materials Project, and the Materials Project or the COD lists a sample in its space group.", "No lower state came from starting with parallel spins."]}, "run_times": {"relaxation_and_ground_state": ["Our DFT code, r²SCAN single point, 5 runs (5 atoms): from 8 s (400 k-points, light settings) to 13 s (972 k-points) on 4 vCPUs (AMD EPYC), summing to 48 s.", "Our DFT code, r²SCAN relaxation (5 atoms, 400 k-points, 5 steps): 12 s on 4 vCPUs (AMD EPYC).", "Our DFT code, r²SCAN single point with band energies (5 atoms, 512 k-points, bands at 210 k-points): 12 s on 4 vCPUs (AMD EPYC).", "Together these used 4.8 vCPU-minutes."]}}